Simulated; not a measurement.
{"formula": "TlGeVBr6", "space_group": "P312", "property": "refractive index and optical absorption", "method": {"name": "r²SCAN+U+rVV10 by independent particles, moved to HSE06's gap, without excitons, local fields, phonons or spin–orbit coupling", "program": "dft", "known_error": "We have no test on magnets, and in our tests on 54 other crystals with direct gaps over 1.2 eV, it missed the refractive index measured below the gap by 3% on average."}, "notes": ["Spin–orbit coupling, which is left out, narrows the band gap by an estimated 0.05 eV, and may move the onsets by as much.", "HSE06 can hold up moments and open a false gap in a compound that is really a metal, as many with one d electron or a mixed valence are.", "The onsets share the error of HSE06's gap. In our tests on 44 magnetic insulators of 3d metals, HSE06 missed the measured gap, mostly an edge of absorption, by 0.7 eV on average, and was usually too wide.", "Coordinates of k are in the reciprocal axes of the conventional cell.", "The remaining notes are on the crystal's structure and ground state.", "In our tests on five chlorides and bromides, the gap in r²SCAN with a U was up to 1.5 eV too narrow.", "r²SCAN+U+rVV10 can choose the wrong magnetic order, or give one to a crystal that really has none."], "caution": "Some of these results are doubtful; see the notes after them.", "structure": {"cell": {"a": 6.924, "c": 6.97}, "sites": [["Tl", "1a", 0, 0, 0], ["Ge", "1d", "1/3", "2/3", 0.5], ["V", "1f", "2/3", "1/3", 0.5], ["Br", "6l", 0.3783, 0.0226, 0.7146]], "relaxed_in": "r²SCAN+U+rVV10 (U = 1 eV on V)", "starting_structure": "a calculated one from the Alexandria database"}, "values": {"refractive_index_at_long_wavelengths": 2.24, "electronic_permittivity": 5.02, "refractive_index_at_589_nm": 1.93, "refractive_index_at_589_nm_by_polarisation": {"across c": 1.76, "along c": 2.23}, "birefringence_at_long_wavelengths": 0.19, "birefringence_at_589_nm": 0.464, "abbe_number": null, "onset_of_direct_absorption_at_1_per_μm_eV": 1.58, "onset_above_band_gap_eV": 0.05, "onset_of_direct_absorption_at_10_per_μm_eV": 1.62, "direct_absorption_at_589_nm_per_μm": 2.5, "efficiency_of_an_ideal_solar_cell_0.5_μm_thick_by_direct_absorption_percent": 28.1}, "ground_state": {"method": "r²SCAN+U+rVV10", "program": "dft", "energy_above_hull_meV_per_atom": 74, "magnetic_order": "ferromagnetic", "kind_of_order_is_decided_in_this_method": false}, "notes_on_the_results": {"notes": ["Every transition is moved up by 1.03 eV, which makes the least direct gap 1.58 eV, as in HSE06. The band gap in HSE06 is 1.53 eV, and without phonons nothing is absorbed between the two.", "The transition across r²SCAN+U+rVV10's least direct gap, at a point near k = (0.34, 0.31, 0.11), is weak: its Kane energy 2|p|²/m is 0.12 eV, as a mean over polarisations (0.18 across c and 0.00 along c). The first transition at that point whose mean Kane energy is 1 eV or more lies 3.03 eV higher. But absorption is strong just above that gap, so the transition across the least direct gap doesn't describe the edge.", "Some polarisation reaches 1 per μm at 1.58 eV, and at 2.23 eV all of them do, a spread of 0.65 eV. By axis, it is first reached at 1.58 eV across c and 2.23 eV along c. In between, the strongest absorption falls back to 1.6 per μm, at 2.22 eV.", "Up to 9 eV, the mean ε₂, smoothed by 0.1 eV, has 5 peaks, of which the lowest in energy and the most prominent are 3.5 at 1.8 eV, 1.7 at 3.7 eV, 6.7 at 5.5 eV and 6.6 at 6.4 eV.", "Light of 589 nm lies above the direct gap, so the index there is the real part of a complex one, which we haven't tested and which can change fast with the wavelength. The mean index rises by 0.4695 from 656 to 486 nm, for an Abbe number of 2.0, which doesn't count, since the crystal absorbs at or near those wavelengths.", "Sunlight (AM1.5G) offers 27.8 mA/cm² above the band gap of 1.53 eV, of which a film 500 nm thick on a mirror, with no reflection at its front, absorbs 24.8. With only the radiative loss of a perfect absorber with that gap, a film's efficiency would be 28.1%. That is as uncertain as the absorption near the edge.", "The shift exceeds the gap that it corrects, so the strength of the absorption near the edge is uncertain. Where that absorption is strong, the index is uncertain too, even at long wavelengths. In a magnet one shift for all transitions is crude, and those within an ion's own shell, which colour many such crystals, are missing. If p, d or f levels of Tl form a band edge, spin–orbit coupling mixes them, which can brighten a weak or forbidden transition, though not one that parity forbids, and can shrink the spread between polarisations.", "The remaining notes are on the crystal's structure and ground state.", "The magnetic order is undecided, since the lowest states are too close to rank with confidence.", "The gap depends on the order: in r²SCAN+U+rVV10 and on the same k-points, another state, with opposed spins and no net moment, has a gap that is 0.12 eV wider."]}, "run_times": {"this_property": ["HSE06 single point with band energies (9 atoms, 3×3×3 k-mesh, bands at 6 k-points, spin-polarised): 66 s on 16 vCPUs (Intel Xeon).", "r²SCAN+U+rVV10 single point with independent-particle optics (9 atoms, 150 k-points, 75-point k-mesh for the optics, 98 bands, k·p interpolation between the k-points, spin-polarised): 83 s on 4 vCPUs (AMD EPYC).", "r²SCAN+U+rVV10 single point with independent-particle optics (9 atoms, 150 k-points, 1 k-point for the optics, 21 empty bands, spin-polarised): 78 s on 4 vCPUs (AMD EPYC).", "Together these used 28 vCPU-minutes."]}}